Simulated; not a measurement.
{"material": "amorphous Ni₅₇W₄₃", "nominal_atomic_percent": {"Ni": 57.0, "W": 43.0}, "how_its_cells_were_made": "The learned potential PET-MAD-S 1.6 cooled 6 melts of about 100 atoms (starting temperature 2300 to 2400 K) at 18 to 56 K/ps, with its pressure corrected to DFT's, to 45% of their starting temperature, and then to 300 K in a few ps. VASP, in r²SCAN at one k-point, without spin, then relaxed each glass's atoms and volume at 0 K. So fast a quench leaves more disorder than a real glass has, and the composition may really crystallise or unmix.", "cell": "Number 3 of 5. One cell's values scatter about the glass's.", "atoms_in_the_cell": {"Ni": 57, "W": 43}, "structure": {"method": "A learned potential's quench, relaxed in r²SCAN by VASP.", "cubic_cell_side_angstrom": 10.89, "positions_angstrom": {"Ni": [[5.07, 2.34, 9.93], [2.84, 9.8, 1.31], [1.66, 2.2, 6.68], [1.72, 3.11, 2.52], [10.46, 7.44, 5.93], [1.97, 7.14, 3.84], [6.98, 9.17, 5.85], [4.91, 6.54, 10.79], [2.78, 10.32, 9.77], [6.24, 2.6, 7.96], [6.1, 9.26, 8.02], [9.67, 10.54, 9.71], [4.32, 0.52, 0.31], [7.17, 5.53, 5.22], [10.57, 6.59, 3.46], [8.77, 6.55, 9.51], [8.2, 7.31, 7.1], [6.34, 6.97, 9.0], [5.52, 10.36, 4.43], [1.64, 8.52, 8.57], [1.16, 0.01, 5.43], [10.21, 5.83, 7.72], [3.96, 2.54, 7.36], [8.74, 3.06, 3.69], [1.35, 6.13, 6.5], [2.78, 2.91, 4.54], [1.46, 5.63, 1.86], [3.67, 4.43, 2.57], [8.55, 3.65, 1.29], [5.59, 5.86, 2.18], [0.22, 10.33, 7.66], [10.09, 0.56, 4.03], [4.8, 5.37, 4.46], [5.09, 2.77, 5.11], [10.61, 2.05, 2.17], [9.68, 9.67, 5.71], [4.45, 9.34, 6.2], [7.77, 8.77, 9.6], [7.3, 3.17, 10.07], [4.61, 0.35, 8.59], [10.49, 4.33, 2.75], [10.26, 1.23, 6.42], [2.85, 7.86, 10.56], [3.92, 8.7, 8.32], [5.64, 4.48, 6.58], [0.8, 9.44, 10.49], [8.2, 0.65, 5.48], [3.5, 7.11, 5.68], [8.45, 1.23, 2.34], [5.21, 4.05, 0.63], [6.68, 1.42, 3.89], [2.51, 10.86, 7.5], [1.47, 4.91, 4.32], [9.69, 8.31, 10.87], [9.21, 8.13, 2.25], [10.37, 3.51, 7.09], [3.28, 2.65, 0.87]], "W": [[10.14, 8.26, 8.37], [9.69, 5.04, 5.27], [6.86, 7.75, 1.26], [9.83, 6.0, 0.95], [1.28, 0.89, 0.38], [6.03, 0.6, 6.61], [3.27, 9.38, 3.87], [6.4, 1.78, 1.11], [6.87, 0.48, 9.58], [5.77, 7.74, 4.0], [7.85, 10.14, 0.81], [2.96, 5.04, 10.89], [0.74, 6.46, 9.97], [4.83, 4.61, 8.89], [3.22, 4.62, 6.23], [1.73, 8.68, 6.2], [7.14, 5.39, 0.03], [10.34, 10.43, 1.66], [1.52, 4.24, 8.44], [0.25, 9.07, 3.84], [4.25, 1.47, 2.89], [0.97, 8.01, 1.56], [3.14, 6.48, 8.37], [8.46, 7.63, 4.57], [5.17, 9.13, 10.44], [0.32, 1.7, 8.84], [7.78, 4.84, 7.87], [7.63, 3.08, 5.82], [7.94, 9.97, 3.5], [6.21, 3.66, 3.02], [5.39, 9.91, 2.09], [3.54, 0.74, 5.42], [0.27, 2.75, 4.66], [9.67, 4.16, 9.59], [9.27, 1.7, 0.01], [3.68, 7.41, 2.02], [2.77, 2.06, 9.44], [5.68, 6.99, 6.65], [0.66, 3.59, 0.32], [8.13, 5.62, 2.9], [1.69, 0.59, 3.05], [8.34, 10.24, 7.64], [8.62, 1.99, 8.12]]}}, "density": {"method": "The volume that VASP's r²SCAN gave after the learned potential's quench.", "known_error": "Against 31 measured amorphous metals it was 3% high on average, and its root-mean-square error in a change was 9%.", "g_per_cm3": 14.5}, "resistivity": {"method": "Calculated by the Kubo–Greenwood formula, in r²SCAN without spin, by our plane-wave PAW DFT code, at 500 eV on a shifted 3×3×3 mesh. The formula's delta function is broadened to a half-width of 0.1 eV at 1/e of its height. The conductivity is averaged over the axes. The structure is VASP's relaxed one, with no thermal motion, so the temperature enters only by the Fermi function. Spin–orbit coupling, localisation beyond the cell, and a real sample's impurities, voids and surfaces are left out.", "known_error": "It narrowly missed our bar on 93 measured amorphous metals with under 40% of Mn, Fe and Co. It was about 10% low on average, and the root-mean-square error of the logarithm was 26% (32% among films), against 53% for one constant. By a split made afterwards, the 71 that are based on transition metals give 21% against 28%, with 83% of clearly different pairs in the right order, where our bar is 85%. All ten that measure over 300 µΩ cm came out at 0.4 to 0.7 of that. Only one of the 93 held nitrogen, and none was a boride or phosphide of an early transition metal.", "cautions": ["Some of these results are doubtful; see the notes after them."], "at_300_k_microohm_cm": 137.0, "at_other_broadenings_microohm_cm": {"0.05 eV": 143.0, "0.2 eV": 131.0, "0.4 eV": 127.0}, "notes_on_the_results": {"cautions": ["In this cell, the program found no broadening at which the conductivity is level at 300 K.", "Among the checked alloys that were calculated at 100 to 200 µΩ cm, one constant did as well as this method (22%), so a small difference from another such alloy may not be real."]}}, "density_of_states": {"method": "Our sums over the same levels, in r²SCAN without spin, by our plane-wave PAW DFT code, each broadened by exp(−x²/s²) with s = 0.15 eV, and counting both spins.", "known_error": "It wasn't checked against measurements. A measured Sommerfeld coefficient is larger than the bare one, by the electrons' coupling to vibrations and spins.", "at_the_fermi_level_per_ev_and_atom": 0.82}, "run_times": ["r²SCAN ground state and Kubo–Greenwood sums in our DFT code (100 atoms): 285 s on 16 vCPUs (AMD EPYC)."]}